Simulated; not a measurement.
{"material": "amorphous Sn₇₀In₃₀ oxide", "family": "amorphous oxide semiconductors", "design": {"base": "Sn", "second": "In", "second_percent": 30, "third": null, "third_percent": 0, "fourth": null, "fourth_percent": 0}, "nominal_atomic_percent": {"In": 10.53, "O": 64.91, "Sn": 24.56}, "method": "One cell of this glass, which learned potentials quenched from the melt and DFT then relaxed. One cell's values scatter about the glass's. Springs kept the hot anions from pairing. So fast a quench leaves more disorder than a real glass has, and the composition may really crystallise or unmix. VASP then calculated the cells in r²SCAN+rVV10 at one k-point, without spin. A cell counts as relaxed if no force is over 0.15 eV/Å. A learned potential proposes how the ions follow a strain or a field, and directions in which it slides are pinned. That can leave one cell's modulus a fifth too high. The moduli are Voigt's averages, an upper bound. Neighbours are counted within 1.32 times the cation's usual distance to its three nearest anions, and their means are over the cations. The mean bond length averages each kind of bond's median. The formation energy is from the elements' crystals and molecules, whose runs had their own cutoff and k-meshes, with no correction. The electrons' responses are plain r²SCAN's. The spectrum is of independent electrons on a finer mesh, with the empty bands raised by HSE06's shift. Tauc's line is fitted where α is 30,000 to 200,000 per cm, and no gap is given where it ends well below the cells' lowest transitions. The index is at 633 nm, from ε∞ in a finite field, with that spectrum's dispersion.", "check_against_measurements": {"summary": "Against measurements on dense films and bulk glasses of oxides and oxynitrides, this method's mean error, and its root-mean-square error in a change, were: density 1% low and 5% (45 cases); Young's modulus 18% low and 21% (29 cases); index 1% high and 3% (34 cases); dielectric constant κ 3% low and 37% (76 cases); Tauc gap 13% low and 23% (31 cases, and 1 with no value). Over amorphous materials of all sorts, they were 1% high and 2% for 50 bond lengths, and 1% high and 13% for 53 coordination numbers. No formation energy or thermal conductivity was compared.", "properties": {"density": {"bar": "met", "least_change_taken_as_resolved": "12%"}, "Young's modulus": {"bar": "missed, with an error in a change of 21% (23% among films), against a bar of 11% and 64% for predicting no change", "least_change_taken_as_resolved": "26%"}, "refractive index": {"bar": "missed, with an error in a change of 4.1% among films, against a bar of 3.5% and 19% for predicting no change", "least_change_taken_as_resolved": "7%"}, "dielectric constant κ": {"bar": "missed, with an error in a change of 37% (45% among films), against a bar of 15% and 90% for predicting no change", "least_change_taken_as_resolved": "57%"}, "mean bond length": {"bar": "missed, with an error in a change of 2.7% among films, against a bar of 2% and 22% for predicting no change", "least_change_taken_as_resolved": "4%"}, "mean coordination number": {"bar": "missed, with an error in a change of 13% (15% among films), against a bar of 10% and 69% for predicting no change", "least_change_taken_as_resolved": "17%"}}}, "atoms_in_the_cell": {"In": 12, "O": 66, "Sn": 24}, "density_g_per_cm3": 6.467, "youngs_modulus_gpa": 124.756, "mean_coordination": 5.778, "mean_bond_length_angstrom": 2.095, "formation_energy_ev_per_atom": -1.754, "bulk_modulus_gpa": 115.976, "shear_modulus_gpa": 47.231, "failures": [], "structure_from_the_learned_potential": {"cubic_cell_side_angstrom": 11.091, "positions_angstrom": {"In": [[9.149, 8.548, 3.015], [7.538, 4.915, 4.269], [7.344, 0.102, 8.375], [5.837, 1.892, 2.188], [3.364, 6.723, 1.251], [4.696, 7.138, 4.673], [5.847, 9.191, 2.26], [10.531, 2.333, 7.184], [3.049, 0.072, 2.524], [0.331, 1.712, 11.073], [7.269, 6.903, 8.987], [9.88, 6.471, 0.047]], "O": [[11.021, 5.949, 5.856], [8.823, 1.514, 2.672], [0.282, 2.369, 9.089], [3.461, 10.607, 5.54], [6.641, 0.776, 0.729], [9.315, 2.305, 0.192], [9.235, 7.603, 9.389], [3.45, 7.842, 3.092], [6.569, 10.699, 6.266], [3.491, 3.526, 9.02], [10.225, 5.186, 1.643], [0.178, 7.929, 7.909], [5.074, 11.025, 3.305], [2.703, 0.5, 8.505], [1.066, 4.703, 3.944], [1.647, 7.523, 0.28], [3.053, 3.606, 4.793], [0.619, 9.465, 9.946], [8.152, 6.864, 6.999], [8.6, 1.716, 7.594], [8.634, 6.567, 3.655], [3.024, 4.682, 1.887], [0.228, 2.647, 2.1], [5.349, 7.932, 6.496], [2.614, 6.885, 5.332], [4.574, 1.984, 6.547], [7.771, 6.007, 10.885], [1.155, 3.792, 7.119], [6.331, 8.392, 4.167], [6.334, 2.011, 8.692], [2.811, 8.697, 7.594], [3.992, 5.044, 6.719], [10.558, 0.039, 1.133], [9.356, 4.3, 7.604], [10.092, 8.301, 1.054], [9.417, 3.927, 3.976], [7.423, 4.256, 2.217], [8.917, 8.837, 5.103], [5.59, 3.443, 0.752], [6.835, 8.974, 8.306], [8.896, 9.946, 7.299], [0.987, 9.465, 5.51], [6.875, 3.915, 6.028], [2.408, 5.945, 8.796], [5.469, 5.269, 4.202], [1.662, 3.455, 10.995], [1.676, 1.276, 3.666], [7.834, 9.689, 1.862], [5.693, 2.263, 4.219], [5.475, 7.025, 1.548], [4.327, 5.355, 10.812], [5.085, 10.76, 8.946], [0.155, 10.852, 7.502], [10.454, 1.23, 5.366], [1.894, 0.092, 0.453], [10.272, 10.296, 3.675], [0.101, 7.472, 3.362], [4.252, 9.996, 1.151], [10.945, 5.575, 9.431], [1.601, 9.656, 2.638], [4.086, 1.569, 10.542], [6.422, 4.834, 8.703], [5.193, 7.09, 9.113], [3.481, 8.808, 9.957], [3.561, 2.128, 2.003], [8.782, 10.69, 9.954]], "Sn": [[10.439, 5.678, 3.77], [6.273, 5.317, 0.874], [2.071, 10.45, 6.952], [3.641, 3.424, 0.299], [5.161, 0.507, 5.221], [9.269, 3.405, 1.906], [10.184, 10.298, 5.728], [0.661, 9.408, 0.894], [10.747, 1.061, 3.314], [1.725, 8.254, 4.107], [4.935, 3.732, 5.447], [3.586, 10.724, 10.508], [4.414, 5.324, 8.694], [8.526, 0.314, 0.843], [1.78, 7.832, 9.252], [1.289, 4.135, 9.128], [2.105, 3.239, 3.024], [1.922, 5.07, 5.792], [10.026, 9.444, 8.869], [10.038, 6.267, 7.601], [7.241, 8.676, 6.152], [4.775, 8.83, 8.239], [4.361, 1.706, 8.528], [7.554, 3.409, 7.839]]}}, "structure_relaxed_by_dft": {"cubic_cell_side_angstrom": 11.07, "positions_angstrom": {"In": [[9.112, 8.52, 3.013], [7.529, 4.886, 4.277], [7.33, 0.106, 8.357], [5.848, 1.902, 2.177], [3.351, 6.719, 1.243], [4.7, 7.116, 4.654], [5.833, 9.174, 2.254], [10.522, 2.294, 7.174], [3.047, 0.07, 2.524], [0.327, 1.706, 11.052], [7.251, 6.895, 8.985], [9.881, 6.457, 0.048]], "O": [[11.015, 5.946, 5.85], [8.785, 1.509, 2.663], [0.269, 2.365, 9.08], [3.466, 10.594, 5.52], [6.612, 0.774, 0.702], [9.288, 2.308, 0.182], [9.214, 7.598, 9.387], [3.461, 7.846, 3.081], [6.575, 10.67, 6.244], [3.472, 3.522, 8.988], [10.211, 5.176, 1.641], [0.167, 7.923, 7.888], [5.075, 10.996, 3.293], [2.69, 0.514, 8.481], [1.07, 4.688, 3.944], [1.618, 7.499, 0.276], [3.051, 3.579, 4.79], [0.617, 9.462, 9.923], [8.127, 6.844, 6.988], [8.584, 1.706, 7.584], [8.614, 6.54, 3.655], [3.019, 4.681, 1.898], [0.23, 2.641, 2.09], [5.326, 7.927, 6.476], [2.616, 6.871, 5.318], [4.577, 1.972, 6.537], [7.768, 5.978, 10.869], [1.159, 3.772, 7.099], [6.352, 8.366, 4.154], [6.32, 2.015, 8.689], [2.793, 8.694, 7.578], [3.991, 5.039, 6.703], [10.53, 0.038, 1.138], [9.341, 4.294, 7.598], [10.057, 8.288, 1.05], [9.409, 3.905, 3.973], [7.399, 4.227, 2.219], [8.932, 8.779, 5.115], [5.586, 3.436, 0.725], [6.824, 8.958, 8.296], [8.882, 9.933, 7.286], [0.989, 9.451, 5.495], [6.859, 3.907, 6.039], [2.397, 5.942, 8.759], [5.459, 5.246, 4.183], [1.656, 3.457, 10.977], [1.664, 1.266, 3.668], [7.813, 9.675, 1.855], [5.709, 2.261, 4.212], [5.474, 7.019, 1.544], [4.297, 5.354, 10.79], [5.069, 10.743, 8.921], [0.158, 10.864, 7.478], [10.41, 1.229, 5.341], [1.884, 0.1, 0.455], [10.233, 10.271, 3.661], [0.111, 7.451, 3.347], [4.245, 9.973, 1.141], [10.927, 5.563, 9.411], [1.597, 9.637, 2.63], [4.067, 1.575, 10.529], [6.408, 4.83, 8.701], [5.173, 7.084, 9.095], [3.463, 8.79, 9.944], [3.563, 2.126, 2.015], [8.768, 10.678, 9.938]], "Sn": [[10.425, 5.663, 3.769], [6.265, 5.307, 0.879], [2.07, 10.449, 6.928], [3.63, 3.422, 0.308], [5.175, 0.505, 5.203], [9.251, 3.402, 1.898], [10.169, 10.273, 5.712], [0.648, 9.387, 0.893], [10.716, 1.055, 3.299], [1.73, 8.239, 4.096], [4.928, 3.718, 5.439], [3.572, 10.708, 10.49], [4.402, 5.318, 8.676], [8.497, 0.314, 0.833], [1.766, 7.82, 9.231], [1.288, 4.126, 9.105], [2.102, 3.227, 3.025], [1.929, 5.059, 5.786], [9.998, 9.427, 8.858], [10.016, 6.254, 7.582], [7.233, 8.643, 6.137], [4.76, 8.818, 8.219], [4.352, 1.708, 8.518], [7.549, 3.404, 7.844]]}}, "run_times": ["melt and quench on the learned potential PET-MAD-S 1.6 (with VASP's single points, to correct its pressure), 6 runs (97 to 102 atoms): 2,075 to 7,798 s each on 16 vCPUs (AMD EPYC, Intel Xeon).", "r²SCAN+rVV10 relaxation in VASP, 6 runs (97 to 102 atoms): 380 to 869 s each on 16 vCPUs (AMD EPYC, Intel Xeon).", "r²SCAN response to a field in VASP, 4 runs (97 atoms): 1,160 to 2,464 s each on 16 vCPUs (AMD EPYC, Intel Xeon).", "r²SCAN+rVV10 force constants in VASP, 4 runs (97 atoms): 707 to 1,417 s each on 16 vCPUs (AMD EPYC).", "r²SCAN+rVV10 elastic constants in VASP, 6 runs (97 to 102 atoms): 1,165 to 1,996 s each on 16 vCPUs (AMD EPYC, Intel Xeon).", "HSE06 levels in VASP, 4 runs (97 atoms): 274 to 578 s each on 16 vCPUs (AMD EPYC).", "r²SCAN optical spectrum in VASP, 4 runs (97 atoms): 1,273 to 2,274 s each on 16 vCPUs (AMD EPYC, Intel Xeon)."]}